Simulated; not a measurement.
{"formula": "Ba3Al2", "space_group": "Cmmm", "property": "optical response and colour of a metal", "method": {"name": "r²SCAN", "program": "dft", "known_error": "In our tests on 21 metals, its reflectance near 633 nm missed the measured one by 4 percentage points in the median, but by 19 to 28 in copper, TiN and AuAl₂, and in an earlier test by 38 in VN."}, "notes": ["The spectrum is that of independent particles, without local fields or spin–orbit coupling. The free electrons' damping isn't calculated, but taken as 0.1 eV. The transitions between bands are smeared by 0.1 eV, and their lifetimes, which would smooth peaks and dips, are left out.", "A reflectance is a flat surface's at normal incidence, and the colour is that of its mirror reflection in daylight. They and ε are means over polarisations. The film is free-standing and has that mean ε, and the sunlight is AM1.5G. The sphere is far smaller than the wavelength, and a value for a range is a mean over photon energy.", "These are the figures of the magnetic order that is given, and can change much with that order. The plasma energy and colour can be far off if the moments are false.", "The lowest plasmon is taken as the first energy at which ε₁ rises through zero with an ε₂ under 2, or under 5 if that zero is sharp. The strongest peak of energy loss can lie far higher. Over 8 eV ε₁ often grazes zero, so the plasmon can be many eV wide, and another zero could have counted. Its energy hasn't been tested against measurement."], "caution": "The crystal's structure or ground state is in some doubt; see the notes after the results.", "values": {"unscreened_plasma_energy_of_free_electrons_eV": 2.27, "least_unscreened_plasma_energy_over_polarisations_eV": 1.89, "polarisation_of_plasmon_and_onset": "along a", "lowest_plasmon_eV": 8.51, "interband_onset_eV": null, "reflectance_percent": {"450 nm": 43, "550 nm": 47, "633 nm": 49, "650 nm": 49}, "permittivity_at_633_nm": {"ε1": -2.3, "ε2": 11}, "interband_ε2": {"0.5 eV": 35, "0.75 eV": 27, "1 eV": 24, "1.25 eV": 18, "1.5 eV": 15, "2 eV": 10, "3 eV": 5.7, "5 eV": 3.4}, "plasmonic_quality_−ε1/ε2_at_633_nm": 0.22, "colour_CIELAB": {"L*": 74, "a*": 0, "b*": 4, "C*": 4}, "sunlight_absorbed_by_an_opaque_piece_percent": 49, "daylight_through_a_10_nm_film_percent": 41, "width_of_hyperbolic_range_eV": 0.0, "absorption_of_a_small_sphere_in_water_um2_per_um3": {"400 to 700 nm": 31, "700 to 1350 nm": 8.5}, "mean_interband_ε2_from_800_to_2500_nm": 23}, "structure": {"cell": {"a": 4.683, "b": 17.449, "c": 5.335}, "sites": [["Ba", "2a", 0, 0, 0], ["Ba", "4j", 0, 0.3503, 0.5], ["Al", "4i", 0, 0.2136, 0]], "relaxed_in": "r²SCAN", "starting_structure": "a calculated one from the Alexandria database"}, "ground_state": {"method": "r²SCAN", "program": "dft", "energy_above_hull_meV_per_atom": 60, "magnetic_order": "ferromagnetic", "kind_of_order_is_decided_in_this_method": false}, "notes_on_the_results": {"notes": ["The free electrons' plasma energy is 2.27 eV (2.7 along a, 2.1 along b and 1.9 along c). The plasmon is given for light polarised along a, where the crystal conducts best. With the transitions between bands, the lowest plasmon lies at 8.51 eV, where that polarisation's ε₁ rises through zero and ε₂, with the free electrons' part, is 0.44.", "For light polarised along a, the ε₂ of the transitions between bands is already over 1 at 0.3 eV, the lowest energy that is looked at, so no onset is given. A clear window, in which it stays under 1 just above the plasmon, is looked for only where the plasmon lies under 5 eV.", "At 633 nm, by axis, ε is −2.3 + 12i along a, −5.7 + 11i along b and 1.1 + 9.4i along c. Depending on the polarisation, it reflects 50% along a, 57% along b and 39% along c, a contrast of 18 points.", "The absorption of a small sphere of it in water has no strong, clear peak between 0.5 and 5 eV, but rises to 110 μm² per μm³ by 5 eV. The sphere's plasmon needs ε₁ near −3.5 and a small ε₂.", "From 0.42 eV to 1.78 eV, ε₁ is negative for one polarisation and positive for another, and that is the widest of several such stretches. But to count as hyperbolic it has to be larger in size than ε₂ in both, and no such range is 0.05 eV wide. Within that stretch it comes nearest at 0.80 eV, where ε is −13 + 34i along a, 10 + 26i along b and 4.5 + 20i along c.", "The remaining notes are on the crystal's structure and ground state.", "The magnetic order is undecided, since no order with opposed spins was tried. DFT often gives a metal weak moments that the real one lacks, so this one's may not be real."]}, "run_times": {"this_property": ["r²SCAN single point with independent-particle optics (5 atoms, 450 k-points, 225-point k-mesh for the optics, 91 bands, k·p interpolation between the k-points, spin-polarised): 2.6 min on 4 vCPUs (AMD EPYC)."]}}